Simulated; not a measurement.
{"formula": "Sr2Au4InGe3", "space_group": "P-4m2", "property": "Mössbauer parameters", "of": {"nucleus": "197Au"}, "method": {"name": "r²SCAN", "program": "dft", "known_error": "Those of linear gold(I) were 11 to 38% too small, and those of square-planar gold(III) up to 1.9 mm/s off, most of all where the measured one is near zero."}, "notes": ["Spin–orbit coupling is left out, which can move the gradients at and beside Au and In. In our tests it moved some heavy elements' by next to nothing, and Bi's in Bi₂Se₃ by over half.", "The line was fitted to shifts from −1.47 to +2.45 mm/s, so one outside that range may be further off."], "caution": "Some of these results are doubtful; see the notes after them.", "structure": {"cell": {"a": 4.495, "c": 11.005}, "sites": [["Sr", "2g", 0, 0.5, 0.2374], ["Au", "1a", 0, 0, 0], ["Au", "1b", 0.5, 0.5, 0], ["Au", "2g", 0, 0.5, 0.6442], ["In", "1c", 0.5, 0.5, 0.5], ["Ge", "1d", 0, 0, 0.5], ["Ge", "2g", 0, 0.5, 0.8736]], "relaxed_in": "r²SCAN", "starting_structure": "a calculated one from the Alexandria database"}, "values": {"sites": {"Au1": {"isomer_shift_mm_per_s": null, "quadrupole_splitting_mm_per_s": -0.33, "Vzz_1e21_V_per_m2": -3.11, "asymmetry": 0, "Vzz_axis": "along c"}, "Au2": {"isomer_shift_mm_per_s": null, "quadrupole_splitting_mm_per_s": -0.25, "Vzz_1e21_V_per_m2": -2.35, "asymmetry": 0, "Vzz_axis": "along c"}, "Au3": {"isomer_shift_mm_per_s": null, "quadrupole_splitting_mm_per_s": -0.81, "Vzz_1e21_V_per_m2": -7.52, "asymmetry": 0.31, "Vzz_axis": "along c (towards a neighbouring Ge)"}}}, "ground_state": {"method": "r²SCAN", "program": "dft", "energy_above_hull_meV_per_atom": 8, "magnetic_order": "none"}, "notes_on_the_results": {"notes": ["The parameters are for atoms at rest. Velocities are for the γ ray of 77.3 keV. The splitting has the sign of eQVzz, for the ground level's tabulated quadrupole moment Q of +547 mb (Stone, IAEA, INDC(NDS)-0833, 2021). A site's number counts its element's sites in the structure's order.", "At Au1 the isomer shift comes out as +2.39 mm/s.", "At Au2 the isomer shift comes out as +2.39 mm/s.", "At Au2, a coarser mesh of k-points changes the quadrupole splitting by 0.01 mm/s.", "At Au3 the isomer shift comes out as +3.96 mm/s.", "By Löwdin's projections in the DFT code, Au1's d orbitals hold 9.61 electrons, and dxy + dx²−y² − (dxz + dyz)/2 − dz² is +0.02, with z along the axis of Vzz; Au2's d orbitals hold 9.61 electrons, and dxy + dx²−y² − (dxz + dyz)/2 − dz² is +0.02, with z along the axis of Vzz; Au3's d orbitals hold 9.59 electrons, and dxy + dx²−y² − (dxz + dyz)/2 − dz² is +0.02, with z along the axis of Vzz. These counts move charge from anions to cations, so they compare only between sites with like neighbours, and to about 0.03 electron. A positive imbalance makes Vzz more positive, but uneven p orbitals, which aren't counted, often outweigh it.", "The isomer shift is against a source in Pt, from the density at the nucleus by a straight line that is fitted to the measured shifts of 12 sites. It misses those by nearly a fifth of their range, so the shift isn't given as a value."]}, "run_times": {"this_property": ["r²SCAN single point with electric field gradients (10 atoms, 1,690 k-points): 3.1 min on 4 vCPUs (Intel Xeon).", "r²SCAN single point with electric field gradients on a coarser k-mesh as a check (10 atoms, 784 k-points): 90 s on 4 vCPUs (Intel Xeon).", "r²SCAN single point (10 atoms, 384 k-points): 38 s on 4 vCPUs (AMD EPYC).", "Together these used 21 vCPU-minutes."]}}